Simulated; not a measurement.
{"formula": "BiS2", "space_group": "P2_1", "property": "Seebeck coefficient against doping and temperature", "of": {"carriers": "electrons"}, "method": {"name": "Boltzmann equation at a constant relaxation time, on HSE06's bands with spin–orbit coupling, as our own script fitted them to its levels and r²SCAN's", "program": "The DFT code and BoltzTraP2 26.3.1", "known_error": "In our tests on 16 doped crystals with gaps under 1 eV in r²SCAN, it missed 66 measured coefficients by 20 μV/K in the median, and nine in ten by under 70. Our checks add no k-points between the lines that a note describes, so a value can occasionally be off by several times what they show, above all where many bands cross near an edge, as in a supercell."}, "notes": ["Each mass is that of one parabolic band with as many electrons and the same conductivity or Seebeck coefficient. Those are of the electrons alone, and count the undoped crystal's own among them.", "The values without an axis are for grains of all orientations side by side. In so low a symmetry the axes are the conductivity's principal ones, which are found anew at each doping and temperature.", "While one sign of carrier conducts, the coefficient depends on how the relaxation time changes with energy, and not on its length. The second set of values has scattering in proportion to the density of states, which in doped crystals missed measurements by more, nearly always falling short, and sometimes had the wrong sign.", "Doping only moves the Fermi level in the static crystal's bands, which is crude at 10²¹ per cm³. Phonon drag and polarons are left out, and whether the crystal can be so doped or so heated isn't calculated.", "The remaining notes are on the crystal's structure and ground state.", "Without spin–orbit coupling, the gap in r²SCAN+rVV10 of a compound of Pb, Bi or Po can be far wider than the real one, as it is in PbTe and Bi₂Te₃.", "With spin–orbit coupling a gap in r²SCAN+rVV10 is usually too narrow, so it needn't be nearer the real one than the gap without."], "caution": "Some of these results are doubtful; see the notes after them.", "structure": {"cell": {"a": 4.028, "b": 10.156, "c": 7.313, "beta": 106.03}, "sites": [["Bi", "2a", 0.0583, 0, 0.1192], ["Bi", "2a", 0.2796, 0.7647, 0.5584], ["S", "2a", 0.0838, 0.2538, 0.1693], ["S", "2a", 0.2958, 0.509, 0.591], ["S", "2a", 0.37, 0.2277, 0.7403], ["S", "2a", 0.4186, 0.0368, 0.8396]], "relaxed_in": "r²SCAN+rVV10", "starting_structure": "a guess, made by putting other elements into another crystal's structure, and relaxing or resizing it with learned potentials"}, "values": {"net_doping_per_cm3": [1e+18, 1e+19, 1e+20, 1e+21], "seebeck_coefficient_microvolt_per_K": {"300 K": [-379, -195, -70, -35], "600 K": [-490, -298, -140, -67], "900 K": [-514, -373, -201, -91]}, "seebeck_coefficient_with_scattering_by_density_of_states_microvolt_per_K": {"300 K": [-319, -138, -31, -9], "600 K": [-415, -223, -65, -19], "900 K": [-464, -280, -104, -27]}, "seebeck_coefficient_by_axis_microvolt_per_K": {"best conducting": {"300 K": [-380, -195, -66, -41], "600 K": [-483, -289, -159, -76], "900 K": [-551, -399, -227, -100]}, "second": {"300 K": [-387, -202, -76, -22], "600 K": [-506, -313, -123, -46], "900 K": [-500, -351, -174, -71]}, "third": {"300 K": [-361, -175, -63, -28], "600 K": [-468, -276, -127, -60], "900 K": [-432, -351, -185, -88]}}, "conductivity_over_relaxation_time_1e18_per_ohm_m_s": {"300 K": [0.069, 0.67, 5.8, 40], "600 K": [0.061, 0.6, 5.4, 39], "900 K": [0.061, 0.54, 5.0, 38]}, "conductivity_over_relaxation_time_by_axis_1e18_per_ohm_m_s": {"best conducting": {"300 K": [0.094, 0.91, 7.8, 77], "600 K": [0.082, 0.81, 7.4, 75], "900 K": [0.083, 0.75, 7.4, 72]}, "second": {"300 K": [0.08, 0.78, 7.4, 32], "600 K": [0.076, 0.76, 7.0, 32], "900 K": [0.076, 0.68, 5.9, 31]}, "third": {"300 K": [0.034, 0.31, 2.1, 12], "600 K": [0.026, 0.25, 1.9, 11], "900 K": [0.024, 0.2, 1.7, 11]}}, "undoped_seebeck_coefficient_microvolt_per_K": {"600 K": -234, "900 K": -206}, "undoped_seebeck_coefficient_with_scattering_by_density_of_states_microvolt_per_K": {"600 K": -755, "900 K": -517}, "undoped_seebeck_coefficient_by_axis_microvolt_per_K": {"best conducting": {"600 K": -295, "900 K": -311}, "second": {"600 K": -386, "900 K": -240}, "third": {"600 K": 183, "900 K": 114}}, "undoped_conductivity_over_relaxation_time_1e18_per_ohm_m_s": {"600 K": 0.00053, "900 K": 0.023}, "undoped_conductivity_over_relaxation_time_by_axis_1e18_per_ohm_m_s": {"best conducting": {"600 K": 0.00067, "900 K": 0.029}, "second": {"600 K": 0.00059, "900 K": 0.028}, "third": {"600 K": 0.00032, "900 K": 0.013}}, "undoped_carriers_of_each_sign_per_cm3": {"600 K": 5700000000000000.0, "900 K": 2.9e+17}, "fermi_level_above_the_conduction_band_bottom_eV": {"300 K": [-0.05, 0.02, 0.16, 0.45], "600 K": [-0.16, -0.03, 0.14, 0.44], "900 K": [-0.29, -0.12, 0.09, 0.42]}, "conductivity_mass_in_electron_masses": {"300 K": [0.41, 0.42, 0.49, 0.7], "600 K": [0.46, 0.47, 0.52, 0.71], "900 K": [0.52, 0.52, 0.56, 0.74]}, "seebeck_mass_in_electron_masses": {"300 K": [0.41, 0.43, 0.52, 1.2], "600 K": [0.49, 0.5, 0.59, 1.1], "900 K": [0.6, 0.61, 0.7, 1.1]}, "highest_power_factor_over_relaxation_time_1e10_W_per_m_K2_s": {"300 K": 5.0, "600 K": 18, "900 K": 32}, "doping_at_that_power_factor_per_cm3": {"300 K": 7e+20, "600 K": 9e+20, "900 K": 8e+20}, "seebeck_coefficient_at_that_power_factor_microvolt_per_K": {"300 K": -41, "600 K": -70, "900 K": -103}, "with_a_coefficient_of_at_least_100_microvolt_per_K": {"highest_power_factor_over_relaxation_time_1e10_W_per_m_K2_s": {"300 K": null, "600 K": 14}, "doping_at_that_power_factor_per_cm3": {"300 K": null, "600 K": 3e+20}, "seebeck_coefficient_at_that_power_factor_microvolt_per_K": {"300 K": null, "600 K": -100}}, "gap_of_these_bands_eV": 0.96}, "ground_state": {"method": "r²SCAN+rVV10", "program": "dft", "energy_above_hull_meV_per_atom": 22, "magnetic_order": "none"}, "notes_on_the_results": {"notes": ["The bands are r²SCAN's, corrected by a fit to HSE06's own levels at 39 k-points. Near the edges the fit misses a point that is left out of it by about 5 meV, on average.", "The bands have a gap of 0.96 eV, against a gap of 0.69 eV in r²SCAN with spin–orbit coupling. HSE06 was made self-consistent on a thin k-mesh, which can widen a narrow gap by about 0.05 eV.", "Within 0.3 eV of their bottom, the conduction bands have minima at a point near k = (0, 0, 0.13) (2 valleys, in one spin–orbit branch), at a point near k = (0.17, 0, −0.58) (2 valleys, in one spin–orbit branch, 0.23 eV higher) and at a point near k = (0.4, 0, −0.2) (2 valleys, in one spin–orbit branch, 0.29 eV higher). Here k is in the reciprocal axes of the conventional cell. Valleys with a barrier of under 15 meV between them count as one. Where the coupling parts the spins, a valley that is named for a point may lie beside it. Where two bands cross, the interpolation can make the crossing look like a valley.", "The sums count the calculated bands' states within 1.2 eV of the band edges, with BoltzTraP2's limit on the Fermi function's argument (fd._FD_XMAX) set to 60. For the second set, our script finds the mean squared velocity at each energy in bins of 0.005 meV, on up to eight randomly shifted k-meshes.", "BoltzTraP2 interpolated the bands from 1,209 k-points that symmetry leaves distinct, and misses further points near the edges by about 1 meV. The crystal's lattice planes lie up to 10.2 Å apart, so each k-point near a band edge was put on a line of 12 across the zone, at right angles to those planes. As a check, the sums were repeated with lines of half as many, and with a Fourier series that is smoother from one line to the next, each time with other random shifts. That changes the given tables of Seebeck coefficients and conductivities by 3% or less, with a coefficient's size taken as at least 86 μV/K and at most 500. Any that it changes by over 5%, or doesn't give, is null, as is an axis's coefficient wherever its conductivity is. So is any mass or power factor that rests on one, or itself changes by over 10%, or whose best doping isn't settled.", "The undoped crystal's own electrons and holes change the coefficient by 10 μV/K or more up to 10¹⁸ per cm³ at 900 K, and the second set's often at heavier doping and lower temperature too. Those values hang on the gap, and on giving electrons and holes the same relaxation time.", "The undoped values hang on the gap, and the coefficient above all on the assumption that electrons and holes have the same relaxation time. At 600 K they hold only for a perfect crystal, since a real one's defects can outnumber so few carriers. At 300 K so few carriers cross the gap that they aren't given.", "The highest power factor is sought among the dopings of 10¹⁷ to 10²¹ per cm³ that give the coefficient the carriers' own sign, and leave the Fermi level within 0.5 eV of the gap. At 300 and 600 K its coefficient is under 100 μV/K in size, so the carriers' own conduction of heat would leave a poor thermoelectric.", "The remaining notes are on the crystal's structure and ground state.", "The crystal's structure is within 0.1 Å of space group Cmc2_1.", "Another structure of this formula, one from the Materials Project in space group C2/m, lies 11 meV per atom below the crystal."]}, "run_times": {"this_property": ["r²SCAN single point, 2 runs (12 atoms): 14 s (40 k-points) and 28 s (150 k-points) on 4 vCPUs (AMD EPYC).", "r²SCAN single point with band energies (12 atoms, 40 k-points, bands at 89 k-points): 11 s on 16 vCPUs (AMD EPYC).", "r²SCAN single point with band energies, 2 runs (12 atoms, 40 k-points): 19 s (bands at 21 k-points) and 20 s (bands at 27 k-points) on 4 vCPUs (AMD EPYC).", "r²SCAN+SOC single point with band energies, 7 runs (12 atoms, 40 k-points): from 13 s (bands at 9 k-points) to 48 s (bands at 103 k-points) on 16 vCPUs (AMD EPYC), summing to 3.8 min.", "Gaussian-process model of a hybrid's correction to the bands, 3 runs: 4 to 5 s each on 4 vCPUs, summing to 13 s.", "HSE06+SOC single point with band energies, 2 runs (12 atoms, 20 k-points, light settings): 2.8 min (bands at 12 k-points) and 4.2 min (bands at 18 k-points) on 16 vCPUs (AMD EPYC).", "r²SCAN+SOC single point with band energies, 6 runs (12 atoms, 40 k-points): from 93 s to 3.9 min (both of those: bands at 132 k-points) on 16 vCPUs (Intel Xeon), summing to 16 min.", "BoltzTraP2, band interpolation and Boltzmann transport, 3 runs (12 atoms, 18 bands): from 26 s to 31 s (both of those: 1,209 irreducible k-points) on 4 vCPUs (AMD EPYC), summing to 83 s.", "BoltzTraP2, band interpolation and search for valleys (12 atoms, 18 bands, 427 irreducible k-points): 5 s on 4 vCPUs (AMD EPYC).", "Together these used 7.3 vCPU-hours."]}}